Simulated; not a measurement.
{"formula": "YAl11", "space_group": "I4_1/amd", "property": "relaxed structure and formation energy", "method": {"name": "r²SCAN", "program": "dft", "known_error": "On alloys and other crystals with few anions or none in our tests, it missed measured formation enthalpies by 0.05 eV per atom and volumes by 1.5% on average. Its competing phases and elements may have used any of our builds. Put on one zero, their energies agreed within 0.13 meV per atom in nine of ten, but about one magnetic run in fifty ended in another state."}, "notes": ["A learned potential took the relaxation's first steps, and DFT finished it. No distortion of lower symmetry was looked for, except any that an order of spins or orbitals brings, so the crystal may be unstable against one.", "The hull is built from a list of measured and predicted phases of these elements, in the same method. Most of those were relaxed by a learned potential and then loosely by DFT, which in a few left the potential's cell as it was.", "In our tests the cohesive energies of 22 transition metals missed by 0.4 eV per atom on average, and a compound carries its elements' errors in proportion.", "The states at the Fermi level are averaged over about 0.1 eV.", "A label such as Al1 counts that element's sites, in the structure's order.", "The formation energy is relative to hcp Y (ferromagnetic in r²SCAN, unlike the real metal; the moments lower that metal by about 40 meV per Y atom) and fcc Al.", "Our list of phases has no other structure of this formula, so none was compared."], "values": {"formation_energy_eV_per_atom": -0.059, "energy_above_hull_meV_per_atom": 97, "cohesive_energy_eV_per_atom": 3.69, "band_gap_eV": 0.0, "states_at_fermi_level_per_eV_per_atom": 0.41, "unenhanced_sommerfeld_coefficient_mJ_per_K2_per_mol_of_atoms": 0.98, "density_g_per_cm3": 3.02, "volume_Å3_per_atom": 17.68, "magnetic_order": "none", "dimensions_of_bonding": 3, "is_polar": false, "nearest_neighbours_Å": {"Al–Al": 2.64, "Y–Al": 3.4}, "neighbours": {"Y": "22 Al at 3.40 to 3.83 Å", "Al1": "12 Al (4 at 2.86 and 8 at 2.96 Å) and 2 Y at 3.60 Å", "Al2": "10 Al (4 at 2.69, 4 at 2.71 and 2 at 2.86 Å) and 2 Y at 3.83 Å", "Al3": "10 Al at 2.64 to 3.11 Å and 2 Y at 3.40 and 3.47 Å"}, "lowest_mixture_of_other_formulas": [{"formula": "Al", "share_of_atoms": 0.667}, {"formula": "YAl3", "space_group": "P6_3/mmc", "share_of_atoms": 0.333, "formation_energy_eV_per_atom": -0.468, "structure_is_from": "the Materials Project"}], "energy_above_that_mixture_meV_per_atom": 97}, "structure": {"origin_choice": 2, "cell": {"a": 10.852, "c": 7.208}, "sites": [["Y", "4a", 0, 0.75, 0.125], ["Al", "4b", 0, 0.25, 0.375], ["Al", "8d", 0, 0, 0.5], ["Al", "32i", 0.1218, 0.0435, 0.179]], "relaxed_in": "r²SCAN", "before_relaxation": {"source": "a calculated one from the Alexandria database", "space_group": "I4_1/amd", "origin_choice": 2, "cell": {"a": 10.986, "c": 7.214}, "sites": [["Y", "4a", 0, 0.75, 0.125], ["Al", "4b", 0, 0.25, 0.375], ["Al", "8d", 0, 0, 0.5], ["Al", "32i", 0.1213, 0.044, 0.178]]}}, "notes_on_the_results": {"notes": ["No moments survive from a start with parallel spins."]}, "run_times": {"relaxation_and_ground_state": ["The learned potential PET-MAD, first guess at the structure, which DFT may not use (24 atoms): 14 s on 4 vCPUs (AMD EPYC).", "r²SCAN single point, 2 runs (24 atoms): 7 s (96 k-points, light settings) and 10 s (32 k-points, spin-polarised) on 4 vCPUs (AMD EPYC).", "r²SCAN single point, 2 runs (24 atoms): 4 s (96 k-points, spin-polarised, light settings) and 13 s (256 k-points) on 16 vCPUs.", "r²SCAN relaxation, 2 runs (24 atoms, 4 steps): 5 s (96 k-points) and 11 s (256 k-points) on 16 vCPUs (AMD EPYC).", "r²SCAN single point with band energies (24 atoms, 108 k-points, bands at 72 k-points): 8 s on 16 vCPUs (AMD EPYC).", "Together these used 13 vCPU-minutes."]}}